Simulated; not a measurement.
{"formula": "CaZrPd6", "space_group": "P4/mmm", "property": "Bader charges", "method": {"name": "r²SCAN, with Bader's analysis of the density", "program": "our DFT code", "known_error": "In our tests on over 100 crystals, our DFT code's and VASP's mean charges of an element differed by 0.01 e in the median, and by about 0.3 e at most, in perchlorates, where our DFT code's match a calculation with all the electrons."}, "notes": ["A Bader charge is not an oxidation state: in a salt it's usually smaller, and in an alloy it also counts how the atoms share the space.", "Our own script averages the atoms' charges, and gives any maximum of the density on a bond between two like atoms of a non-metal or metalloid to those atoms.", "Electrons between the atoms, as in an electride, count as an atom's unless the density has a maximum there."], "structure": {"cell": {"a": 4.046, "c": 8.087}, "sites": [["Ca", "1a", 0, 0, 0], ["Zr", "1b", 0, 0, 0.5], ["Pd", "1c", 0.5, 0.5, 0], ["Pd", "1d", 0.5, 0.5, 0.5], ["Pd", "4i", 0, 0.5, 0.2623]], "relaxed_in": "r²SCAN", "starting_structure": "a calculated one from the Alexandria database"}, "values": {"mean_charges_e": {"Ca": 1.33, "Zr": 1.83, "Pd": -0.53}, "mean_basin_volumes_Å3": {"Ca": 11.5, "Zr": 12.4, "Pd": 18.1}}, "ground_state": {"method": "r²SCAN", "program": "our DFT code", "energy_above_hull_meV_per_atom": 5, "magnetic_order": "none"}, "run_times": {"this_property": ["Our DFT code, r²SCAN single point with Bader charges (8 atoms, 648 k-points): 17 s on 4 vCPUs (AMD EPYC)."]}}